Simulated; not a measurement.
{"formula": "Sr3AsP", "space_group": "C2/c", "property": "electric field gradients and quadrupole couplings", "method": {"name": "r²SCAN+rVV10", "program": "dft", "known_error": "In our tests on 74 crystals, 83 quadrupole couplings of various elements lay typically 10% from the measured ones, and within 25% four times in five, though small ones can be far off."}, "notes": ["The gradients are for atoms at rest. Vzz is the tensor's principal value of largest size. A coupling is the size of eQVzz/h, for the isotope's tabulated quadrupole moment Q (Stone, IAEA, INDC(NDS)-0833, 2021). A site's number counts its element's sites in the structure's order.", "The remaining notes are on the crystal's structure and ground state.", "The gap in r²SCAN+rVV10 is typically 20 to 30% too narrow, by our tests."], "caution": "Some of these results are doubtful; see the notes after them.", "values": {"sites": {"Sr1": {"Vzz_1e21_V_per_m2": -9.09, "asymmetry": 0.62, "isotope": "87Sr", "quadrupole_coupling_size_MHz": 67.0, "highest_NQR_line_MHz": 10.8}, "Sr2": {"Vzz_1e21_V_per_m2": 7.02, "asymmetry": 0.34, "isotope": "87Sr", "quadrupole_coupling_size_MHz": 51.8, "highest_NQR_line_MHz": 8.55}, "Sr3": {"Vzz_1e21_V_per_m2": 6.73, "asymmetry": 0.19, "isotope": "87Sr", "quadrupole_coupling_size_MHz": 49.6, "highest_NQR_line_MHz": 8.24}, "As1": {"Vzz_1e21_V_per_m2": -4.03, "asymmetry": 0.88, "Vzz_axis": "along b", "isotope": "75As", "quadrupole_coupling_size_MHz": 30.3, "highest_NQR_line_MHz": 17.0}, "As2": {"Vzz_1e21_V_per_m2": 6.8, "asymmetry": 0.47, "Vzz_axis": "along b", "isotope": "75As", "quadrupole_coupling_size_MHz": 51.2, "highest_NQR_line_MHz": 26.5}, "P": {"Vzz_1e21_V_per_m2": 2.25, "asymmetry": 0.49}}}, "structure": {"cell": {"a": 15.73, "b": 11.02, "c": 7.953, "beta": 95.75}, "sites": [["Sr", "8f", 0.0847, 0.1326, 0.1087], ["Sr", "8f", 0.1183, 0.4644, 0.9579], ["Sr", "8f", 0.179, 0.1613, 0.6311], ["As", "4e", 0, 0.3564, 0.25], ["As", "4e", 0, 0.8964, 0.25], ["P", "8f", 0.2453, 0.4115, 0.7048]], "relaxed_in": "r²SCAN+rVV10", "starting_structure": "a calculated one from the Alexandria database"}, "ground_state": {"method": "r²SCAN+rVV10", "program": "dft", "energy_above_hull_meV_per_atom": 100, "magnetic_order": "none"}, "notes_on_the_results": {"notes": ["By Löwdin's projections, As1's p orbital along the axis of Vzz holds 1.39 electrons, and the two across it 1.36 each on average; As2's p orbital along the axis of Vzz holds 1.32 electrons, and the two across it 1.39 each on average. These counts move charge from anions to cations, so they compare only between sites with like neighbours, and to about 0.03 electron. In our tests an imbalance of under 0.2 electron followed the gradient poorly.", "Where the asymmetry is near 1, Vzz's sign and axis say little.", "The remaining notes are on the crystal's structure and ground state.", "Another structure of this formula, one from Alexandria in space group P2_1/c, lies 70 meV per atom below the crystal."]}, "run_times": {"this_property": ["r²SCAN+rVV10 single point with electric field gradients (20 atoms, 60 k-points): 20 s on 16 vCPUs (Intel Xeon).", "r²SCAN+rVV10 single point (20 atoms, 60 k-points): 30 s on 16 vCPUs (Intel Xeon).", "Together these used 13 vCPU-minutes."]}}